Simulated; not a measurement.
{"series": "Defects between the atoms in 4H-SiC, at a charge of +2, as scatterers of heat", "what_changes": "the guest", "about": "These values are gathered from the members' own records, and the series may have further members that aren't given here. A pair of members is compared in the methods that have both. The methods disagree on it if two put it in opposite orders, each by more than any stated margin, and it's otherwise too close to tell if one is within that margin. Signs are counted likewise. A percentage is null where the mean size is within the margin. Agreement between methods doesn't show that they're right.", "quantities": [{"quantity": "the thermal resistivity that 1e20 defects per cm³ add at 300 K, in m K/kW", "methods_and_checks": ["Each value is from VASP's force constants in that method, our T-matrix for one defect, and phono3py's Boltzmann equation, with our own sum over the three lowest branches. HSE06 and PBEsol take part of their force constants from r²SCAN, so the three aren't independent. Scattering by free carriers is left out, and for dopants that give them the measured added resistivity is typically four times r²SCAN's. For other impurities r²SCAN's is typically off by a factor of 1.6, either way. Both missed our pass mark of 1.5. Defects nearly always lower the conductivity, so the tally of signs says little here."], "members": [{"member": "Mg", "r²SCAN": 1.49, "HSE06": 1.41, "PBEsol": 1.53}, {"member": "Ti", "note": "It's rough in PBEsol, for a reason that its own record gives.", "r²SCAN": 2.55, "HSE06": 2.39, "PBEsol": 2.73}, {"member": "Fe", "r²SCAN": 2.47, "HSE06": 2.36, "PBEsol": 2.61}, {"member": "Zn", "r²SCAN": 3.77, "HSE06": 3.73, "PBEsol": 4.07}], "agreement": {"all methods": {"on_each_member's_sign": {"agree": 4, "disagree": 0}, "on_each_pair's_order": {"agree": 6, "disagree": 0}}, "HSE06 against r²SCAN": {"on_each_member's_sign": {"agree": 4, "disagree": 0}, "on_each_pair's_order": {"agree": 6, "disagree": 0}, "mean_difference": -0.0975, "mean_absolute_difference_as_percent_of_the_mean_size": 3.8, "mean_absolute_difference_in_changes_between_members_as_percent_of_their_mean_size": 5.6}, "PBEsol against r²SCAN": {"on_each_member's_sign": {"agree": 4, "disagree": 0}, "on_each_pair's_order": {"agree": 6, "disagree": 0}, "mean_difference": 0.165, "mean_absolute_difference_as_percent_of_the_mean_size": 6.4, "mean_absolute_difference_in_changes_between_members_as_percent_of_their_mean_size": 11.8}}}, {"quantity": "the fall in the conductivity, as a mean over directions, at 300 K with 1e20 defects per cm³, in per cent", "methods_and_checks": ["Each value is from VASP's force constants in that method, our T-matrix for one defect, and phono3py's Boltzmann equation, with our own sum over the three lowest branches. HSE06 and PBEsol take part of their force constants from r²SCAN, so the three aren't independent. Scattering by free carriers is left out, and for dopants that give them the measured added resistivity is typically four times r²SCAN's. For other impurities r²SCAN's is typically off by a factor of 1.6, either way. Both missed our pass mark of 1.5. Defects nearly always lower the conductivity, so the tally of signs says little here."], "members": [{"member": "Mg", "r²SCAN": 38.0, "HSE06": 39.0, "PBEsol": 38.8}, {"member": "Ti", "note": "It's rough in PBEsol, for a reason that its own record gives.", "r²SCAN": 51.2, "HSE06": 52.1, "PBEsol": 53.1}, {"member": "Fe", "r²SCAN": 50.5, "HSE06": 51.7, "PBEsol": 52.0}, {"member": "Zn", "r²SCAN": 60.8, "HSE06": 62.8, "PBEsol": 62.8}], "agreement": {"margin": 1.0, "all methods": {"on_each_member's_sign": {"agree": 4, "disagree": 0}, "on_each_pair's_order": {"agree": 5, "disagree": 0, "too_close_to_tell": 1}}, "HSE06 against r²SCAN": {"on_each_member's_sign": {"agree": 4, "disagree": 0}, "on_each_pair's_order": {"agree": 5, "disagree": 0, "too_close_to_tell": 1}, "mean_difference": 1.28, "mean_absolute_difference_as_percent_of_the_mean_size": 2.5, "mean_absolute_difference_in_changes_between_members_as_percent_of_their_mean_size": 5.1}, "PBEsol against r²SCAN": {"on_each_member's_sign": {"agree": 4, "disagree": 0}, "on_each_pair's_order": {"agree": 5, "disagree": 0, "too_close_to_tell": 1}, "mean_difference": 1.55, "mean_absolute_difference_as_percent_of_the_mean_size": 3.1, "mean_absolute_difference_in_changes_between_members_as_percent_of_their_mean_size": 5.8}}}]}